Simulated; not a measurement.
{"step": "Al(CH3)3Cl* → Al(CH3)3* + Cl*", "face": "NiAl(100)", "about": "Part of a network of reactions for the thermal atomic layer deposition of NiAl on itself. The slab was cut from the crystal at rev-vdW-DF2's lattice (a = 2.881 Å), and is 8.6 Å thick, with its lowest 57% of atoms held and Al outermost. In rev-vdW-DF2 its surface energy is 26% above that of the lowest face that was tried, (110), at chemical potentials midway between those of the film's equilibria with its two neighbouring solids. In rev-vdW-DF2's tests of this slab with Cl, CO and an adatom, a finer k-mesh than the energies' moved an energy of adsorption by up to 0.02 eV (1.4%), a wider cell (where the site was the same) by 0.007 eV (0.4%), and more held layers by 0.03 eV (1.9%), where the percentages are of those energies' mean size.", "method": "Plane-wave PAW DFT in our DFT code. rev-vdW-DF2 made the structures and vibrations, from starts that learned potentials proposed, and r²SCAN+rVV10, optB88-vdW and RPBE are single points on those structures. optB88-vdW is close kin to rev-vdW-DF2, so their agreement shows little, and RPBE has no dispersion, so it binds large fragments too weakly. A star marks what is adsorbed. Each fragment is alone in its cell on a clean face, where a film that grows is crowded and rough. Energies are electronic, with no zero-point energy unless they say so. The slab is Al48Ni36, with its lowest 48 atoms held, in a cell of 1.00 nm² by 25 Å, with a dipole correction. Its k-mesh is 2×2 shifted for structures and 3×3 shifted for energies, which are extrapolated from a Gaussian smearing of 0.2 eV. Each energy had a search for lower electronic states. rev-vdW-DF2's also tested for a magnet, and the other methods have spin only where it found one. Wavenumbers are with the slab held still, so by the reduced mass the stretch of a bond to one of its atoms is too low, by up to about half where that atom is much the lighter. Reactants and products are each at their lowest found, and apart, from runs that aren't among those timed here. For a metal complex that any cycle doses, a whole silane, H2, O2, O3 and N2O, that is only among the forms in which it lands from the gas. Atoms count as bonded within 1.22 times the sum of their covalent radii plus 0.1 Å, and hollows of different stacking aren't told apart.", "search": "The learned potential PET-MAD began 18 scans and 40 guesses with the bonds half made, and refined the lowest, which it also tried at 24 other places. Another learned potential climbed from 32 copies of the lowest tops. DFT tried 2 of the lowest paths, and a lower one may exist. Moves between sites and conformers are taken to be faster than the step. One calculator jumped between all these structures, which is the likely cause of any warning on its trajectory's energy.", "known_errors": ["Against 15 barriers of small molecules on Ru, Rh, Ir and NiAl, derived from measurements (three are those of functionals that match molecular beams, one of them RPBE), the mean absolute error was 0.41 eV (46% of the mean size) in rev-vdW-DF2, 0.50 (55%) in r²SCAN+rVV10, 0.35 (39%) in optB88-vdW and 0.16 (18%) in RPBE. On average rev-vdW-DF2 put the 7 from the gas 0.56 eV (77%) too low, the 5 splittings on the surface 0.29 eV (31%) too low and the 3 recombinations 0.28 eV (22%) too high. In rev-vdW-DF2, 29 differences between them of over 0.2 eV (0.87 on average) were 58% off, and 86% had the right sign. So rev-vdW-DF2 missed our pass mark (0.2 eV and 25%, with differences under 50% off and 85% right in sign). RPBE met it. Trends between faces are barely tested. No measured case had a halogen, a precursor or a large ligand, or was on Mo or a silicide.", "In all 26 whole reactions that were checked against tabulated enthalpies (of metal halides, carbonyls and RuO₄), all four methods put the way from the gaseous precursor to the film too far uphill, by a mean 1.6 to 1.9 eV a molecule (47% to 57% of the mean size). Their spread doesn't show this error, and how it's shared among the steps is unknown.", "A random 162 steps were searched again on PET-MAD alone, about three times as hard and from another seed. In rev-vdW-DF2 its top was over 0.1 eV lower (about 14% of a typical barrier) in 24, and that much higher in 11. Only 10 of the lower ones were converged saddles that lead to the products, and those were at most 0.5 eV lower.", "As a test of the program alone, VASP made r²SCAN+rVV10 single points on the same structures for 1099 steps of smaller fragments without spin. Its barriers differed from our DFT code's by a mean 0.004 eV (0.6% of their mean size), and by at most 0.03."], "outcome": "The top is a saddle that was converged on DFT's forces, with a negative curvature along its mode. DFT relaxations from its two sides gave the structures before and after it. Those could stop at 0.05 eV/Å, so either may be a shelf and no true minimum. The Al–Cl distance is already 2.88 Å in the minimum before this saddle, as such a bond is stretched in the reactant too.", "top_above_the_reactants_eV": {"rev-vdW-DF2": 0.0, "r²SCAN+rVV10": 0.0, "optB88-vdW": 0.0, "RPBE": 0.0, "range": "0.00 eV, of values near zero (0.00 eV without RPBE)"}, "reaction_energy_eV": {"rev-vdW-DF2": -0.22, "r²SCAN+rVV10": -0.23, "optB88-vdW": -0.2, "RPBE": -0.33, "range": "0.13 eV, 53% of their mean size (0.03 eV without RPBE)", "signs": "agree"}, "rates": {"about": "By transition-state theory, at kT/h over the highest in free energy of the top and the two sides, with no tunnelling, diffusion or count of equivalent paths. Where two fragments meet, a constant is per site, and is to be multiplied by both coverages. The adsorbate's atoms vibrate harmonically on a rigid slab, with imaginary modes and those under 50 cm⁻¹ raised to that, which understates the entropy of what is loosely bound.", "°C": [200, 300, 400], "forward": {"rev-vdW-DF2_zero_point_change_to_the_top_eV": -0.01, "rev-vdW-DF2_prefactor_over_the_top_at_300_°C_per_s": "1.8e+12", "log10_rate_constant_per_s": {"rev-vdW-DF2": [12.3, 12.3, 12.3], "r²SCAN+rVV10": [12.3, 12.3, 12.3], "optB88-vdW": [12.3, 12.3, 12.3], "RPBE": [12.3, 12.3, 12.3], "range": [0.0, 0.0, 0.0], "range_without_RPBE": [0.0, 0.0, 0.0]}}, "backward": {"rev-vdW-DF2_zero_point_change_to_the_top_eV": 0.01, "rev-vdW-DF2_prefactor_over_the_top_at_300_°C_per_s": "7.4e+11", "log10_rate_constant_per_s": {"rev-vdW-DF2": [9.4, 9.8, 10.1], "r²SCAN+rVV10": [9.2, 9.7, 10.0], "optB88-vdW": [9.5, 9.9, 10.2], "RPBE": [8.2, 8.8, 9.3], "range": [1.3, 1.1, 0.9], "range_without_RPBE": [0.3, 0.2, 0.2]}}}, "in_rev-vdW-DF2": {"apart": {"Al(CH3)3Cl*": "Al to 4 Al and 1 Ni; C to 1 Al (×2); Cl to 1 Al", "Al(CH3)3*": "Al to 4 Al and 1 Ni; C to 1 Al (×2)", "Cl*": "Cl to 2 Al"}, "along_the_path": {"before": {"eV_against_the_top_on_the_structures_mesh": 0.0, "parting_Al1–Cl14_Å": 2.88, "bonded": "Al to 4 Al and 1 Ni; C to 1 Al (×2); Cl to 1 Al"}, "top": {"eV_against_the_top_on_the_structures_mesh": 0.0, "parting_Al1–Cl14_Å": 3.11, "bonded": "Al to 4 Al and 1 Ni; C to 1 Al (×2); Cl to 1 Al"}, "after": {"eV_against_the_top_on_the_structures_mesh": -0.26, "parting_Al1–Cl14_Å": 4.72, "bonded": "Al to 4 Al and 1 Ni; C to 1 Al (×2); Cl to 1 Al"}}, "at_the_top": {"bonds_to_the_slab_Å": {"Al1–Ni(s)": [2.56], "Al1–Al(s)": [2.62, 2.69, 2.93, 2.98], "C2–Al(s)": [2.19], "C10–Al(s)": [2.15], "Cl14–Al(s)": [2.26]}, "own_bonds_Å": {"Al1–C2": 2.18, "Al1–C6": 1.98, "Al1–C10": 2.23}, "bader_charge_e": -1.2, "bader_charges_e": {"Al1": 2.02, "C2": -0.91, "C6": -0.7, "C10": -0.89, "Cl14": -0.84}, "work_function_eV": {"clean": 4.22, "with_it": 3.97}, "d_band_centre_of_the_bonded_atoms_when_clean_eV": -1.98, "largest_move_of_a_slab_atom_Å": 0.62, "wavenumbers_cm-1": "14i 86 92 116 126 140 173 177 197 210 221 242 253 281 311 383 395 513 572 602 636 650 662 705 1185 1201 1217 1366 1370 1383 1389 1391 1407 2892 2903 2913 2936 2945 2984 3013 3014 3022", "structure_Å": "Al1 0.00 0.00 1.80; C2 0.58 -2.03 2.35; H3 0.81 -1.43 3.26; H4 1.50 -2.64 2.28; H5 -0.26 -2.69 2.60; C6 0.22 1.34 3.24; H7 -0.70 1.94 3.37; H8 0.42 0.84 4.20; H9 1.05 2.04 3.07; C10 -2.14 -0.37 2.28; H11 -1.61 -0.80 3.14; H12 -2.57 0.59 2.61; H13 -2.98 -1.08 2.15; Cl14 3.08 0.16 2.19; Ni(s) 0.18 0.13 -0.75; Al(s) -1.99 -0.33 0.13; Al(s) -0.21 2.31 0.02; Al(s) 2.38 0.50 0.07; Al(s) 0.66 -2.02 0.16"}}, "run_times": ["a search for a fragment's poses with the learned potential PET-MAD (98 atoms): 928 s on 16 vCPUs (Intel Xeon).", "a search for a step's saddles with the learned potential PET-MAD (98 atoms): 1,748 s on 16 vCPUs (Intel Xeon).", "rev-vdW-DF2 search for a saddle and its ends in our DFT code, with the learned potential PET-MAD choosing the steps, 4 runs (98 atoms): 177 to 1,638 s each on 16 vCPUs (AMD EPYC, Intel Xeon).", "rev-vdW-DF2 relaxation of a slab in our DFT code (84 atoms): 53 s on 16 vCPUs (Intel Xeon).", "rev-vdW-DF2 single point on a slab in our DFT code, with a search for lower electronic states, 3 runs (84 to 98 atoms): 25 to 516 s each on 16 vCPUs (AMD EPYC, Intel Xeon).", "r²SCAN+rVV10 single point on a slab in our DFT code, with a search for lower electronic states, 2 runs (84 to 98 atoms): 167 to 214 s each on 16 vCPUs (Intel Xeon).", "optB88-vdW single point on a slab in our DFT code, with a search for lower electronic states, 2 runs (84 to 98 atoms): 37 to 50 s each on 16 vCPUs (AMD EPYC).", "RPBE single point on a slab in our DFT code, with a search for lower electronic states, 2 runs (84 to 98 atoms): 33 to 58 s each on 16 vCPUs (AMD EPYC, Intel Xeon).", "searches for saddles and their ends with a learned potential, and not DFT (98 atoms): 17 s on one shared H100.", "rev-vdW-DF2 force constants of an adsorbate by finite differences in our DFT code, 3 runs (98 atoms): 546 to 834 s each on 16 vCPUs (Intel Xeon)."]}